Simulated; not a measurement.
{"formula": "La12Ni6Te", "space_group": "Im-3", "property": "plasma frequency and Fermi velocity", "method": {"name": "r²SCAN", "program": "The DFT code and BoltzTraP2 26.3.1", "known_error": "In our tests on 28 metals, its plasma frequencies missed the measured ones by 13% in the median and were mostly too high, most of all in the magnets Fe and FeSn, at 1.7 and 2.6 times the measured."}, "notes": ["BoltzTraP2 interpolated the bands from 1256 irreducible k-points. The sums over the Fermi surface are at 300 K, without spin–orbit coupling. The plasma frequency is Drude's, unscreened. All electrons are taken to have one mean free path λ, which isn't calculated. Correlations that make electrons heavier are left out."], "caution": "The crystal's structure or ground state is in some doubt; see the notes after the results.", "values": {"plasma_frequency_eV": 1.61, "rms_fermi_velocity_1e5_m_per_s": 1.46, "resistivity_times_mean_free_path_1e-16_ohm_m2": 31.0}, "structure": {"cell": {"a": 10.282}, "sites": [["La", "24g", 0, 0.1839, 0.3154], ["Ni", "12e", 0.1241, 0, 0.5], ["Te", "2a", 0, 0, 0]], "relaxed_in": "r²SCAN", "starting_structure": "a calculated one from the Alexandria database"}, "ground_state": {"method": "r²SCAN", "program": "dft", "energy_above_hull_meV_per_atom": 25, "magnetic_order": "none", "kind_of_order_is_decided_in_this_method": false}, "notes_on_the_results": {"notes": ["On their own k-mesh, these sums have 1.33 states per eV and atom at the Fermi level.", "The remaining notes are on the crystal's structure and ground state.", "The magnetic order is undecided, since the lowest states are too close to rank with confidence."]}, "run_times": {"this_property": ["r²SCAN single point with band energies, 12 runs (19 atoms, 5×5×5 k-mesh): from 12 s (bands at 18 k-points) to 1.9 min (bands at 628 k-points) on 16 vCPUs, summing to 12 min.", "BoltzTraP2, band interpolation and Boltzmann transport, 6 runs (19 atoms, 12 bands): from 3 s (18 irreducible k-points) to 19 s (1,256 irreducible k-points) on 4 vCPUs (AMD EPYC), summing to 40 s.", "Together these used 3.3 vCPU-hours."]}}